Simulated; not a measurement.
{"formula": "Cs2HgCd2Se4", "space_group": "C2/m", "property": "Bader charges", "method": {"name": "r²SCAN+rVV10, with Bader's analysis of the density", "program": "our DFT code", "known_error": "In our tests on over 100 crystals, our DFT code's and VASP's mean charges of an element differed by 0.01 e in the median, and by about 0.3 e at most, in perchlorates, where our DFT code's match a calculation with all the electrons."}, "notes": ["Sites are numbered by element in the order of the structure's list, and are given only where an element's atoms differ by 0.05 e or more.", "A Bader charge is not an oxidation state: in a salt it's usually smaller, and in an alloy it also counts how the atoms share the space.", "Our own script averages the atoms' charges, and gives any maximum of the density on a bond between two like atoms of a non-metal or metalloid to those atoms.", "The values leave out spin–orbit coupling.", "The remaining notes are on the crystal's structure and ground state.", "Without spin–orbit coupling, a narrow gap in r²SCAN+rVV10 of a compound of Sb, Te, Hg or Tl can be too wide as well as too narrow."], "structure": {"cell": {"a": 17.39, "b": 4.199, "c": 8.07, "beta": 107.07}, "sites": [["Cs", "4i", 0.1229, 0, 0.5318], ["Hg", "2a", 0, 0, 0], ["Cd", "4i", 0.3299, 0, 0.0088], ["Se", "4i", 0.2193, 0, 0.1963], ["Se", "4i", 0.4785, 0, 0.2136]], "relaxed_in": "r²SCAN+rVV10", "starting_structure": "a calculated one from the Alexandria database"}, "values": {"mean_charges_e": {"Cs": 0.79, "Hg": 0.46, "Cd": 0.76, "Se": -0.89}, "charges_of_unlike_sites_e": {"Se1": -0.98, "Se2": -0.8}, "mean_basin_volumes_Å3": {"Cs": 37.3, "Hg": 24.8, "Cd": 20.6, "Se": 35.3}}, "ground_state": {"method": "r²SCAN+rVV10", "program": "our DFT code", "energy_above_hull_meV_per_atom": 45, "magnetic_order": "none"}, "run_times": {"this_property": ["Our DFT code, r²SCAN+rVV10 single point with Bader charges (9 atoms, 160 k-points): 11 s on 16 vCPUs (Intel Xeon)."]}}